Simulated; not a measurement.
{"formula": "Ba3SrBi6Se13", "space_group": "P2_1/m", "property": "electric field gradients and quadrupole couplings", "method": {"name": "r²SCAN+rVV10", "program": "dft", "known_error": "In our tests on 74 crystals, 83 quadrupole couplings of various elements lay typically 10% from the measured ones, and within 25% four times in five, though small ones can be far off."}, "notes": ["The gradients are for atoms at rest. Vzz is the tensor's principal value of largest size. A coupling is the size of eQVzz/h, for the isotope's tabulated quadrupole moment Q (Stone, IAEA, INDC(NDS)-0833, 2021, and for Bi arXiv:2503.19488). A site's number counts its element's sites in the structure's order. The gradients are calculated with harder PAW data than usual, which can change the gradients at elements other than Bi by about a tenth.", "Spin–orbit coupling is left out, which can move the gradients at and beside Bi. In our tests it moved some heavy elements' by next to nothing, and Bi's in Bi₂Se₃ by over half.", "The remaining notes are on the crystal's structure and ground state.", "The ground state's band edges weren't searched for again with spin–orbit coupling, so its gap with that may be too wide. The ground state's two gaps alone don't show whether spin–orbit coupling has inverted the bands.", "Without spin–orbit coupling, the gap in r²SCAN+rVV10 of a compound of Pb, Bi or Po can be far wider than the real one, as it is in PbTe and Bi₂Te₃.", "With spin–orbit coupling a gap in r²SCAN+rVV10 is usually too narrow, unless the bands are inverted, so it needn't be nearer the real one than the gap without."], "caution": "Some of these results are doubtful; see the notes after them.", "structure": {"cell": {"a": 17.352, "b": 4.278, "c": 18.722, "beta": 90.74}, "sites": [["Ba", "2e", 0.0178, 0.25, 0.3445], ["Ba", "2e", 0.232, 0.25, 0.1776], ["Ba", "2e", 0.7531, 0.25, 0.2659], ["Sr", "2e", 0.4871, 0.25, 0.2471], ["Bi", "2e", 0.1731, 0.25, 0.5248], ["Bi", "2e", 0.3964, 0.25, 0.9804], ["Bi", "2e", 0.4184, 0.25, 0.5771], ["Bi", "2e", 0.6716, 0.25, 0.6181], ["Bi", "2e", 0.8109, 0.25, 0.0436], ["Bi", "2e", 0.9906, 0.25, 0.8836], ["Se", "2e", 0.1049, 0.25, 0.0346], ["Se", "2e", 0.1251, 0.25, 0.6641], ["Se", "2e", 0.2235, 0.25, 0.364], ["Se", "2e", 0.2664, 0.25, 0.8768], ["Se", "2e", 0.3908, 0.25, 0.7208], ["Se", "2e", 0.4607, 0.25, 0.4109], ["Se", "2e", 0.5207, 0.25, 0.0884], ["Se", "2e", 0.6388, 0.25, 0.7603], ["Se", "2e", 0.6898, 0.25, 0.9416], ["Se", "2e", 0.696, 0.25, 0.4451], ["Se", "2e", 0.8967, 0.25, 0.7667], ["Se", "2e", 0.921, 0.25, 0.1721], ["Se", "2e", 0.9259, 0.25, 0.5136]], "relaxed_in": "r²SCAN+rVV10", "starting_structure": "a guess, made by putting other elements into another crystal's structure, and relaxing or resizing it with learned potentials"}, "values": {"sites": {"Ba1": {"Vzz_1e21_V_per_m2": -4.78, "asymmetry": 0.5, "isotope": "137Ba", "quadrupole_coupling_size_MHz": 27.3, "highest_NQR_line_MHz": 14.2}, "Ba2": {"Vzz_1e21_V_per_m2": -2.41, "asymmetry": 0.3, "isotope": "137Ba", "quadrupole_coupling_size_MHz": 13.7, "highest_NQR_line_MHz": 6.97}, "Ba3": {"Vzz_1e21_V_per_m2": -4.66, "asymmetry": 0.99, "isotope": "137Ba", "quadrupole_coupling_size_MHz": 26.6, "highest_NQR_line_MHz": 15.3}, "Sr": {"Vzz_1e21_V_per_m2": 1.74, "asymmetry": 0.49, "isotope": "87Sr", "quadrupole_coupling_size_MHz": 12.8, "highest_NQR_line_MHz": 2.1}, "Bi1": {"Vzz_1e21_V_per_m2": -12.8, "asymmetry": 0.23, "Vzz_axis": "at 18° to its shortest bond (to Se)", "isotope": "209Bi", "quadrupole_coupling_size_MHz": 131, "highest_NQR_line_MHz": 21.7}, "Bi2": {"Vzz_1e21_V_per_m2": 2.27, "asymmetry": 0.74, "Vzz_axis": "at 54° to its shortest bond (to Se)", "isotope": "209Bi", "quadrupole_coupling_size_MHz": 23.2, "highest_NQR_line_MHz": 3.68}, "Bi3": {"Vzz_1e21_V_per_m2": -23.4, "asymmetry": 0.04, "Vzz_axis": "towards a neighbouring Se", "isotope": "209Bi", "quadrupole_coupling_size_MHz": 239, "highest_NQR_line_MHz": 39.8}, "Bi4": {"Vzz_1e21_V_per_m2": -21.1, "asymmetry": 0.08, "Vzz_axis": "along c", "isotope": "209Bi", "quadrupole_coupling_size_MHz": 215, "highest_NQR_line_MHz": 35.8}, "Bi5": {"Vzz_1e21_V_per_m2": -14.4, "asymmetry": 0.06, "Vzz_axis": "towards a neighbouring Se", "isotope": "209Bi", "quadrupole_coupling_size_MHz": 147, "highest_NQR_line_MHz": 24.5}, "Bi6": {"Vzz_1e21_V_per_m2": -23.5, "asymmetry": 0.1, "Vzz_axis": "towards a neighbouring Se", "isotope": "209Bi", "quadrupole_coupling_size_MHz": 240, "highest_NQR_line_MHz": 39.9}, "Se1": {"Vzz_1e21_V_per_m2": -17.4, "asymmetry": 0.04}, "Se2": {"Vzz_1e21_V_per_m2": 20.9, "asymmetry": 0.27}, "Se3": {"Vzz_1e21_V_per_m2": -18.5, "asymmetry": 0.6}, "Se4": {"Vzz_1e21_V_per_m2": 3.9, "asymmetry": 0.72}, "Se5": {"Vzz_1e21_V_per_m2": 23.5, "asymmetry": 0.12}, "Se6": {"Vzz_1e21_V_per_m2": -16.7, "asymmetry": 0.09}, "Se7": {"Vzz_1e21_V_per_m2": -6.26, "asymmetry": 0.61}, "Se8": {"Vzz_1e21_V_per_m2": 24.0, "asymmetry": 0.1}, "Se9": {"Vzz_1e21_V_per_m2": 6.19, "asymmetry": 0.09}, "Se10": {"Vzz_1e21_V_per_m2": -17.9, "asymmetry": 0.06}, "Se11": {"Vzz_1e21_V_per_m2": 26.0, "asymmetry": 0.23}, "Se12": {"Vzz_1e21_V_per_m2": -11.3, "asymmetry": 0.94}, "Se13": {"Vzz_1e21_V_per_m2": -24.9, "asymmetry": 0.39}}}, "ground_state": {"method": "r²SCAN+rVV10", "program": "dft", "energy_above_hull_meV_per_atom": 0, "magnetic_order": "none"}, "notes_on_the_results": {"notes": ["By Löwdin's projections, Bi3's p orbital along the axis of Vzz holds 0.80 electrons, and the two across it 0.75 each on average; Bi4's p orbital along the axis of Vzz holds 0.81 electrons, and the two across it 0.76 each on average; Bi6's p orbital along the axis of Vzz holds 0.81 electrons, and the two across it 0.76 each on average. These counts move charge from anions to cations, so they compare only between sites with like neighbours, and to about 0.03 electron. In our tests an imbalance of under 0.2 electron followed the gradient poorly.", "Where the asymmetry is near 1, Vzz's sign and axis say little."]}, "run_times": {"this_property": ["r²SCAN+rVV10 single point with electric field gradients (46 atoms, 32 k-points, 800 eV cutoff): 4.7 min on 16 vCPUs (AMD EPYC).", "r²SCAN+rVV10 single point (46 atoms, 32 k-points): 2.7 min on 16 vCPUs (Intel Xeon).", "Together these used 2.0 vCPU-hours."]}}